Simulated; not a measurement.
{"formula": "CaNi3Sn2", "space_group": "P6_3/mmc", "property": "Bader charges", "method": {"name": "r²SCAN, with Bader's analysis of the density", "program": "our DFT code", "known_error": "In our tests on over 100 crystals, our DFT code's and VASP's mean charges of an element differed by 0.01 e in the median, and by about 0.3 e at most, in perchlorates, where our DFT code's match a calculation with all the electrons."}, "notes": ["Sites are numbered by element in the order of the structure's list, and are given only where an element's atoms differ by 0.05 e or more.", "A Bader charge is not an oxidation state: in a salt it's usually smaller, and in an alloy it also counts how the atoms share the space.", "Our own script averages the atoms' charges, and gives any maximum of the density on a bond between two like atoms of a non-metal or metalloid to those atoms.", "Electrons between the atoms, as in an electride, count as an atom's unless the density has a maximum there.", "The values leave out spin–orbit coupling."], "values": {"mean_charges_e": {"Ca": 1.4, "Ni": -0.34, "Sn": -0.19}, "charges_of_unlike_sites_e": {"Ni1": -0.09, "Ni2": -0.47}, "mean_basin_volumes_Å3": {"Ca": 14.8, "Ni": 15.1, "Sn": 24.9}}, "structure": {"cell": {"a": 4.214, "c": 14.27}, "sites": [["Ca", "2b", 0, 0, 0.25], ["Ni", "2a", 0, 0, 0], ["Ni", "4f", "1/3", "2/3", 0.0721], ["Sn", "4f", "1/3", "2/3", 0.6042]], "relaxed_in": "r²SCAN", "starting_structure": "a calculated one from the Alexandria database"}, "ground_state": {"method": "r²SCAN", "program": "our DFT code", "energy_above_hull_meV_per_atom": 50, "magnetic_order": "none"}, "run_times": {"this_property": ["Our DFT code, r²SCAN single point with Bader charges (12 atoms, 576 k-points): 34 s on 4 vCPUs (AMD EPYC)."]}}